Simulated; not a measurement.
{"formula": "ZnAl", "space_group": "P4/nmm", "property": "plasma frequency and Fermi velocity", "method": {"name": "r²SCAN", "program": "The DFT code and BoltzTraP2 26.3.1", "known_error": "In our tests on 28 metals, its plasma frequencies missed the measured ones by 13% in the median and were mostly too high, most of all in the magnets Fe and FeSn, at 1.7 and 2.6 times the measured."}, "notes": ["BoltzTraP2 interpolated the bands from 767 irreducible k-points. The sums over the Fermi surface are at 300 K, without spin–orbit coupling. The plasma frequency is Drude's, unscreened. All electrons are taken to have one mean free path λ, which isn't calculated. Correlations that make electrons heavier are left out."], "structure": {"origin_choice": 2, "cell": {"a": 2.792, "c": 7.773}, "sites": [["Zn", "2c", 0.25, 0.25, 0.1188], ["Al", "2c", 0.25, 0.25, 0.6326]], "relaxed_in": "r²SCAN", "starting_structure": "a calculated one from the Alexandria database"}, "values": {"plasma_frequency_eV": 10.26, "rms_fermi_velocity_1e5_m_per_s": 15.0, "resistivity_times_mean_free_path_1e-16_ohm_m2": 7.39, "lowest_plasma_frequency_eV": 8.86, "highest_plasma_frequency_eV": 10.89, "resistivity_times_mean_free_path_along_best_axis_1e-16_ohm_m2": 6.68, "resistivity_times_mean_free_path_along_worst_axis_1e-16_ohm_m2": 9.39}, "ground_state": {"method": "r²SCAN", "program": "dft", "energy_above_hull_meV_per_atom": 22, "magnetic_order": "none"}, "notes_on_the_results": {"notes": ["The plasma frequency is 10.89 eV in the ab plane and 8.86 along c, with a root mean square of 10.26. On their own k-mesh, these sums have 0.27 states per eV and atom at the Fermi level.", "The resistivity times λ is 6.68 × 10⁻¹⁶ Ω m² in the ab plane and 9.39 along c, with a harmonic mean of 7.39."]}, "run_times": {"this_property": ["r²SCAN single point with band energies, 5 runs (4 atoms, 726 k-points): from 5 s (bands at 320 k-points) to 11 s (bands at 767 k-points) on 4 vCPUs (AMD EPYC), summing to 45 s.", "BoltzTraP2, band interpolation and Boltzmann transport, 3 runs (4 atoms): from 9 s (5 bands, 126 irreducible k-points) to 15 s (6 bands, 767 irreducible k-points) on 4 vCPUs (AMD EPYC), summing to 34 s.", "Together these used 5.3 vCPU-minutes."]}}